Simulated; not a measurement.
{"formula": "Li2IrO3", "space_group": "C2/m", "property": "the optical frequencies, with the atoms that move in each", "method": {"name": "lattice dynamics at Γ, starting from the crystal as relaxed in BLYP", "program": "our DFT code", "run_in": "BLYP", "as_run": ["Our DFT code calculated the vibrations at Γ by perturbation theory in BLYP, for the relaxed crystal."], "in_general": "The harmonic frequencies at the zone centre of the primitive cell are calculated in the ground state's own method and magnetic order, for a metal or an insulator. They leave out the longitudinal shift, anharmonicity and the rest of the zone, so they can't show that a crystal is stable. Against 15 or more crystals' measurements, r²SCAN's and HSE06's highest frequency was typically 2 or 3% off, more if soft. Our DFT code gives the force constants, or VASP the forces on displaced atoms, from which our own scripts take them. The scripts impose the crystal's symmetry and the acoustic sum rule, and find the modes.", "caveats": ["An imaginary frequency means that in BLYP the crystal would distort along that vibration."]}, "notes": ["Our DFT code calculated the vibrations at Γ by perturbation theory in BLYP, for the relaxed crystal."], "caution": "Some of these results are doubtful; see the notes after them.", "values": {"lowest_optical_vibration_at_Γ_in_cm⁻¹": -108, "highest_vibration_at_Γ_without_the_longitudinal_shift_in_cm⁻¹": 629}, "structure": {"cell": {"a": 5.427, "b": 8.587, "c": 5.322, "beta": 111.72}, "sites": [["Li", "2a", 0, 0, 0], ["Li", "2d", 0, 0.5, 0.5], ["Li", "4g", 0, 0.3385, 0], ["Ir", "4h", 0, 0.1561, 0.5], ["O", "4i", 0.2585, 0, 0.7624], ["O", "8j", 0.2523, 0.1744, 0.2817]], "relaxed_in": "BLYP", "starting_structure": "a calculated one from the Open Quantum Materials Database"}, "notes_on_the_results": {"notes": ["Optical vibrations at Γ in cm⁻¹, each with the element that has the largest share of its kinetic energy: 108i (95% Li), 104 (63% Li), 139 (95% Li), 166 (59% O), 190 (95% Li), 191 (63% Ir), 200 (69% Ir), 215 (75% O), 236 (88% Ir), 268 (58% O), 270 (89% O), 278 (84% Li), 302 (86% Li), 319 (52% Li), 352 (84% O), 354 (83% Li), 359 (65% Li), 368 (89% Li), 385 (95% Li), 393 (94% O), 414 (84% Li), 439 (93% O), 450 (77% O), 457 (74% O), 476 (92% O), 481 (99% O), 486 (97% O), 491 (90% O), 503 (77% O), 518 (94% O), 544 (94% O), 591 (89% O), 629 (99% O). In a polar crystal these are the transverse frequencies.", "An imaginary frequency means that in BLYP the crystal would distort along that vibration. Moving the atoms along the vibration at 108i cm⁻¹ would lower the space group to Cm.", "By site, the lowest vibration's kinetic energy is 65% Li3 and 25% Li1.", "With an imaginary vibration, no element's frequency in step with its copies is given, nor the root mean square of all."]}, "run_times": {"this_calculation": ["Our DFT code, BLYP DFPT Γ-point phonons with their ground state (12 atoms, 384 k-points): 43 s on 16 vCPUs (Intel Xeon)."]}}